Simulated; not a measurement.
{"formula": "LiHg2PS4", "space_group": "Pmn2_1", "property": "point defect", "of": {"defect": "S vacancy", "site_is_one_of": [["S", "2a", 0, 0.0183, 0.4398], ["S", "2a", 0, 0.777, 0.8683], ["S", "4b", 0.2507, 0.6945, 0.4178]]}, "method": {"name": "r²SCAN supercell at one k-point, searched from several starting structures in PBEsol, corrected for its size, and set against HSE06's band edges", "program": "VASP 6.6.1, with our DFT code for the band edges and the permittivity, and pydefect 0.10.1 for the correction", "known_error": "Seven anion vacancies' levels were 0.6 eV from measured ones on average; formation energies were 0.5 eV off for Schottky and Frenkel pairs, nearly all in halides, and a like calculation of neutral oxygen vacancies was 0.8 eV off."}, "notes": ["The remaining notes are on the crystal's structure and ground state.", "The gap in r²SCAN is typically 20 to 30% too narrow, by our tests."], "caution": "Some of these results are doubtful; see the notes after them.", "structure": {"cell": {"a": 6.986, "b": 8.735, "c": 6.065}, "sites": [["Li", "2a", 0, 0.0725, 0], ["Hg", "4b", 0.1868, 0.3663, 0.4449], ["P", "2a", 0, 0.7955, 0.5145], ["S", "2a", 0, 0.0183, 0.4398], ["S", "2a", 0, 0.777, 0.8683], ["S", "4b", 0.2507, 0.6945, 0.4178]], "relaxed_in": "r²SCAN", "starting_structure": "a calculated one from the Alexandria database"}, "values": {"stable_charges": null, "transition_levels": null, "formation_energy_with_fermi_level_at_valence_band_top_eV": null, "formation_energy_with_fermi_level_in_mid_gap_eV": null}, "ground_state": {"method": "r²SCAN", "program": "our DFT code", "energy_above_hull_meV_per_atom": 70, "magnetic_order": "none"}, "notes_on_the_results": {"notes": ["The perfect crystal gains by a distortion that a defect or a carrier set off in another calculation, so it is probably unstable at 0 K, and these numbers are for the undistorted form.", "Charges from +4 to 0 were calculated, in a supercell of 64 atoms whose images lie 12.1 Å apart. There, at one mean-value k-point, away from Γ, VASP relaxed five defect structures with PBEsol, and then, with r²SCAN, the best at each charge that the defect held. A relaxation stops, often at its first step in the second functional, once it is predicted to gain under 4 meV more in the first or 8 meV in the second, and that gain is counted. One that runs out of steps may have up to 50 meV left. The size correction (after Kumagai and Oba) uses a static permittivity taken as 16 to 25 by axis. In our DFT code's perturbation theory with r²SCAN a polar vibration is too near zero in frequency to fix the permittivity, and that vibration is taken as real and very soft.", "The band edges are HSE06's, by our DFT code, 2.1 eV apart. Aligned by the mean electrostatic potential, HSE06's valence-band top lies 0.25 eV below r²SCAN's, and its conduction-band bottom 0.23 eV above r²SCAN's, whose gap is 1.63 eV with the supercell's settings. These values leave out spin–orbit coupling, which hardly changes the ground state's gap. Unless it is said below, a deep level stays put while those edges move, so its depth changes by that edge's shift.", "The defect's levels aren't settled, since at a charge of +4, +2 and 0 the whole cell rearranged. Started from the same rearrangement, the perfect supercell gains nothing that matters in PBEsol, so the rearrangement is the defect's own, and reaches too far for this cell.", "These further numbers aren't settled. States at a charge of +4, +2 and 0 aren't counted, since the whole cell rearranged. If they are counted, then by r²SCAN's own states, at +4, +2 and 0, (+4/+2) lies 0.23 eV above the valence-band top, and (+2/0) lies 0.53 eV above the valence-band top. The formation energy in mid-gap is then −0.18 eV, under the conditions of growth that favour the defect most."]}, "run_times": {"this_property": ["Our DFT code, r²SCAN single point, 2 runs (16 atoms): 23 s (24 k-points) and 59 s (120 k-points) on 4 vCPUs (Intel Xeon).", "Our DFT code, HSE06 single point with band energies (16 atoms, 36 k-points, bands at 6 k-points): 3.4 min on 16 vCPUs (Intel Xeon).", "Our DFT code, r²SCAN single point with band energies (16 atoms, 64 k-points, bands at 4 k-points): 41 s on 4 vCPUs (Intel Xeon).", "Our DFT code, r²SCAN DFPT Γ-point phonons, permittivity and Born charges with their ground state (16 atoms, 54 k-points, further k-points of its own for the field's response): 2.5 min on 16 vCPUs (Intel Xeon).", "Our DFT code, r²SCAN DFPT Γ-point phonons with their ground state (16 atoms, 160 k-points): 3.4 min on 16 vCPUs (Intel Xeon).", "pydefect, finite-size charge corrections, 6 runs: 2 s each on 4 vCPUs, summing to 12 s.", "Its runs, timed or not, include those on the perfect crystal, and any on an element, but not those behind its hull of competing phases."]}}